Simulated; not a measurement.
{"formula": "SnO2", "space_group": "P4_2/mnm", "property": "point defect", "of": {"defect": "O vacancy"}, "method": {"name": "HSE06 supercell at one k-point, with the atoms held where r²SCAN left them after a search in PBEsol, and corrected for its size", "program": "VASP 6.6.1, with our DFT code for the band gap and the permittivities, and pydefect 0.10.1 for the correction", "known_error": "Seven anion vacancies' levels were 0.5 eV from measured ones on average."}, "notes": ["Charges from +2 to 0 were calculated, in a supercell of 72 atoms whose images lie 9.5 Å apart. There, at one mean-value k-point, away from Γ, VASP relaxed six defect structures with PBEsol, and then, with r²SCAN, the best at each charge that the defect held. A relaxation stops, often at its first step in the second functional, once it is predicted to gain under 4 meV more in the first or 8 meV in the second, and that gain is counted. One that runs out of steps may have up to 50 meV left. The size correction (after Kumagai and Oba) uses a static permittivity of 9.6 to 11.9 by axis.", "The remaining notes are on the crystal's structure and ground state.", "The gap of an oxide of Zn, Cd, In or tetravalent Sn in r²SCAN is often half the real one."], "caution": "Some of these results are doubtful; see the notes after them.", "values": {"host_band_gap_eV": 2.84, "stable_charges": null, "transition_levels": [{"charges": "+2/0", "above_valence_band_eV": null, "below_conduction_band_eV": null}]}, "structure": {"cell": {"a": 4.76, "c": 3.201}, "sites": [["Sn", "2a", 0, 0, 0], ["O", "4f", 0.3059, 0.3059, 0]], "relaxed_in": "r²SCAN", "starting_structure": "a calculated one from the Materials Project"}, "ground_state": {"method": "r²SCAN", "program": "our DFT code", "energy_above_hull_meV_per_atom": 0, "magnetic_order": "none"}, "notes_on_the_results": {"notes": ["VASP then ran HSE06 on two of the defect's structures and on the perfect cell, with the atoms held. Those are the states that were stable in r²SCAN or might become so, and the hybrid hasn't tested any other charge. The valence-band top is the perfect cell's highest level, moved by r²SCAN's step from its k-point to the true top, and the gap of 2.8 eV is HSE06's by our DFT code. These values leave out spin–orbit coupling, which hardly changes the ground state's gap.", "As the Fermi level rises through the gap, the defect's charge seems to go from +2 to 0. (+2/0) isn't settled: at a charge of +1, the search for a trapped electron found only one that has at most a quarter of its orbital on any one atom, and whose depth this method can't give. Whatever that state's energy, the charges +2 and 0 cross 2.36 eV above the valence-band top and 0.48 eV below the conduction-band bottom. The charge of 0 may not be stable at all, since the state at a charge of +1 may lie lower. No negative state was found to be stable in the gap.", "Counting from the valence-band top, the study from r²SCAN's energies, in the same gap, has (+2/0) unsettled at 2.28 eV. Not all of that study's levels are settled.", "At a charge of +2, its 3 nearest Sn (at first 2.06 Å away) move about 0.2 Å outwards. At a charge of 0, its 3 nearest Sn (at first 2.06 Å away) move about 0.05 Å inwards.", "No run was made at a negative charge, since the search stops where PBEsol shows no level of the defect's own for more electrons, so such a state isn't ruled out.", "HSE06 often makes so wide a gap too narrow, by a few tenths of an eV or, in the widest, by over 2 eV, so levels may lie further from one edge or both than is given, and one just inside the true gap may be missed.", "The remaining notes are on the crystal's structure and ground state.", "The crystal's relaxation began in space group Pnnm with 6 atoms in the primitive cell, and ended within 0.03 Å of the higher symmetry of space group P4_2/mnm."]}, "run_times": {"this_property": ["Our DFT code, r²SCAN single point (6 atoms, 175 k-points): 5 s on 4 vCPUs (AMD EPYC).", "Our DFT code, HSE06 single point (6 atoms, 175 k-points): 10 s on 16 vCPUs (AMD EPYC).", "Our DFT code, r²SCAN single point with band energies (6 atoms, 250 k-points, bands at 4 k-points): 5 s on 4 vCPUs (AMD EPYC).", "Our DFT code, r²SCAN DFPT Γ-point phonons, permittivity and Born charges with their ground state (6 atoms, 192 k-points, further k-points of its own for the field's response): 42 s on 4 vCPUs (AMD EPYC).", "pydefect, finite-size charge corrections, 10 runs: 2 to 3 s each on 4 vCPUs, summing to 26 s.", "Its runs, timed or not, include those on the perfect crystal, and the semilocal search for the defect's structures."]}}